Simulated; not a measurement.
{"formula": "CaSn0.625Zr0.375O3", "space_group": "Pnma", "property": "random alloy", "of": {"alloy": "CaSn1-xZrxO3", "x": 0.375}, "method": {"name": "r²SCAN on a special quasirandom cell of 120 atoms, at 0 K and without the entropy of mixing; the gap is HSE06's without spin–orbit coupling, self-consistent on one k-point, plus what a dense mesh adds in the end members, and with degenerate band edges averaged", "program": "The DFT code, and icet 4.0 for the arrangement", "known_error": "In our tests on seven alloys with a gap and no moments, whose interaction parameters were between 0 and 0.25 eV, those lay 0.03 eV from measured or fitted values on average, usually above."}, "notes": ["The distances are means over each shared site's 6 nearest atoms."], "values": {"band_gap_eV": null, "end_members_gaps_in_this_structure_eV": {"CaSnO3": 4.19, "CaZrO3": 5.64}, "mixing_energy_meV_per_atom": -3.2, "interaction_parameter_eV_per_shared_site": -0.069, "formation_energy_eV_per_atom": -2.914, "density_g_per_cm3": 5.19, "volume_Å3_per_atom": 12.57, "volume_above_vegards_law_percent": 0.1, "mean_nearest_neighbour_distances_Å": {"Sn–O": 2.07, "Zr–O": 2.09}}, "structure": {"cell": {"a": 5.717, "b": 7.942, "c": 5.539}, "sites": [["Ca", "4c", 0.0524, 0.25, 0.4861], [{"Sn": 0.625, "Zr": 0.375}, "4a", 0, 0, 0], ["O", "4c", 0.4611, 0.25, 0.6042], ["O", "8d", 0.2012, 0.5549, 0.6982]], "relaxed_in": "r²SCAN", "starting_structure": "one between the relaxed CaSnO3 and CaZrO3, both begun in the structure of CaSnO3, which is a measured one from the Crystallography Open Database"}, "ground_state": {"method": "r²SCAN", "program": "dft", "energy_above_hull_meV_per_atom": 2}, "notes_on_the_results": {"notes": ["Its gap in HSE06 has no value. Taken as they stand, this cell's levels give 5.10 eV, but that is 0.3 eV above the line between the end members' gaps, and so small a cell probably lacks the clusters that would narrow it.", "Among measured and predicted phases the hull is of Ca2ZrSnO6 (P2_1/c) and CaSnO3 (Pnma), and lies 5 meV per atom below the end members in this structure, from which the mixing energy is taken.", "The structure is the supercell's average, in CaSnO3's symmetry, and the atoms lie up to 0.05 Å from its sites. A learned potential took the relaxation's first steps, and DFT finished it.", "The formation energy is relative to fcc Ca, grey Sn, ω-Zr (lower in r²SCAN than its usual form) and O₂ molecules."]}, "run_times": {"this_property": ["r²SCAN single point, 3 runs (20 atoms): from 10 s (36 k-points, spin-polarised) to 52 s (150 k-points) on 4 vCPUs, summing to 72 s.", "r²SCAN relaxation (20 atoms, 36 k-points, 5 steps): 17 s on 4 vCPUs (Intel Xeon).", "r²SCAN single point with band energies (20 atoms, 36 k-points, bands at 71 k-points): 7 s on 16 vCPUs (AMD EPYC).", "r²SCAN single point with band energies (20 atoms, 36 k-points, bands at 8 k-points): 17 s on 4 vCPUs (Intel Xeon).", "r²SCAN+SOC single point with band energies (20 atoms, 24 k-points, bands at 13 k-points): 12 s on 16 vCPUs (AMD EPYC).", "The learned potential PET-MAD, first guess at the structure, which DFT may not use (20 atoms): 12 s on 4 vCPUs (Intel Xeon).", "r²SCAN single point, 5 runs (20 atoms): from 9 s (48 k-points) to 20 s (150 k-points) on 4 vCPUs (AMD EPYC), summing to 67 s.", "r²SCAN relaxation, 2 runs (20 atoms): 14 s (36 k-points, 4 steps) and 15 s (24 k-points, 5 steps) on 4 vCPUs (AMD EPYC).", "r²SCAN relaxation (120 atoms, 2×2×2 k-mesh, 4 steps): 79 s on 16 vCPUs (AMD EPYC).", "r²SCAN single point with band energies, 2 runs: 12 s (20 atoms, 36 k-points, bands at 72 k-points) and 28 s (120 atoms, 1 k-point, bands at 4 k-points) on 16 vCPUs (AMD EPYC).", "r²SCAN single point with band energies, 3 runs (20 atoms): from 5 s (6 k-points, bands at 4 k-points) to 12 s (36 k-points, bands at 15 k-points) on 4 vCPUs (AMD EPYC), summing to 22 s.", "The learned potential PET-MAD, relaxations of the shaken end members, with the choice of their supercell (120 atoms): 42 s on 4 vCPUs (Intel Xeon).", "HSE06 single point with band energies, 4 runs (20 atoms, bands at 4 k-points): from 12 s (24 k-points) to 37 s (6 k-points) on 16 vCPUs (AMD EPYC), summing to 88 s.", "icet and the learned potential PET-MAD, search for a special quasirandom structure, and its relaxation to start DFT from (120 atoms): 34 s on 4 vCPUs (Intel Xeon).", "r²SCAN+SOC single point with band energies, 2 runs (20 atoms, 6 k-points, bands at 4 k-points): 12 to 13 s each on 4 vCPUs (AMD EPYC).", "HSE06 single point with unfolded bands (120 atoms, 1 k-point, bands at 4 k-points): 36 min on 16 vCPUs (AMD EPYC).", "Together these used 11 vCPU-hours.", "Of these, the runs added for a random alloy's supercell (methods run: r²SCAN, a learned potential, HSE06, r²SCAN+SOC) used 11 vCPU-hours.", "A calculation may also rest on runs that weren't added for it.", "Its runs, timed or not, include those on its pure end members."]}}